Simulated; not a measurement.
{"material": "amorphous SiO₂/largely crystalline HfO₂ with an oxide layer of 75% B and 25% Ti", "family": "dipole layers between amorphous silica and largely crystalline hafnia", "design": {"dopant": "B", "codopant": "Ti", "share": 25}, "added_cations_1e14_per_cm2": {"B": 5.44, "Ti": 1.81}, "method": "Learned potentials made this structure. NEP89 quenched the two films, and PET-MAD relaxed them, and then, with every mass set to 25 u, melted the middle of the stack at 5000 K, held it at 3200 K for 4.5 ps, cooled it to 1400 K in 9 ps and then to 100 K, and relaxed it. r²SCAN at 500 eV (PAW, Γ point, dipole correction) then relaxed it for up to 12 steps, towards 0.12 eV/Å. Atoms tagged 0 stayed where the potentials put them, and those tagged 2 moved as one body. The undoped stacks' and crystalline oxides' values were calculated beforehand in the DFT code, with the same PAW files. A threshold shift is the vacuum step of a blank, which is the same stack with a layer of HfO₂, less this stack's.", "check_against_measurements": "This method missed its check: for six elements, differences between mean shifts were 0.32 V off, where 0.25 was allowed and predicting no change gives 0.44. That supports a large change's direction, and not its size. The other quantities are unchecked. No measured shift was compared for B. Measured with Ti alone, in other stacks: about +0.25 V for 1 nm of its oxide (Maeng et al., Applied Physics Letters 96, 082905, 2010).", "limits": "There is no silicon channel, gate metal or fixed charge, and the layer was put at the interface by hand. The potentials have no explicit long-range electrostatics. PET-MAD's energies favour large dipoles more than r²SCAN's do, so it probably exaggerates differences between layers. The slab's free faces can set its gap. The melt's height is fixed by an assumed volume for each oxide, which the added thickness mostly repeats.", "note": "This is one small glass. Its step scatters from glass to glass by 0.6 to 1.2 V, depending on the layer, so only the mean of many is a prediction. A state's shares are as the DFT code divides it among the atoms, and another division would give other shares.", "zero_of_the_shifts": "The blank only adds HfO₂ to HfO₂, which should shift nothing, yet its vacuum step lies 0.26 ± 0.05 V from that of the stack with no layer, for an unknown cause. So the zero of these shifts is unsure by about that much, and those from the blank were mostly more negative than the measured ones. This layer's mean shift is negative from the blank and positive from the stack with no layer, so the calculation doesn't show which way it moves a threshold.", "threshold_shift_of_all_cells_V": {"mean": -0.088, "standard_error": 0.072, "cells": 128, "mean_from_the_stack_with_no_layer": 0.177}, "r2SCAN": {"vacuum_step_hafnia_less_silica_eV": -1.191, "slab_gap_eV": 3.032, "highest_filled_state_shares": {"O": 0.95, "Si": 0.0, "Hf": 0.05, "Ti": 0.0, "B": 0.0}, "lowest_empty_state_shares": {"O": 0.22, "Si": 0.02, "Hf": 0.01, "Ti": 0.75, "B": 0.0}, "threshold_shift_V": -0.484, "largest_force_left_eV_per_angstrom": 0.1, "dopants": {"B": {"effective_coordination_number": 2.93, "oxygen_bond_angstrom": 1.373, "share_of_its_oxygens_on_Si": 0.28, "share_of_its_oxygens_on_Hf": 0.72}, "Ti": {"effective_coordination_number": 3.62, "oxygen_bond_angstrom": 1.828, "share_of_its_oxygens_on_Si": 0.75, "share_of_its_oxygens_on_Hf": 0.12}}, "Si_O_Si_bridges": 42, "oxygens_on_one_Si": 13, "O_O_bonds": 0}, "structure_from_the_learned_potentials": {"cell_angstrom": [10.5, 10.5, 29.0], "elements": "O O O Si O O O Si Si Si O O O O Si O O O O O O O O O O Si Si O O O Si Si O Si O O Si O O O Si Si Si O Si O O Si O O O O O O O O Si O Si O O Si Si O Si O Si Si O Si O O O Hf O O Hf O O Hf O O O Hf O O Hf Hf Hf O O Hf Hf O O O Hf Hf O O O O O O O Hf O Hf Hf Hf O O O O O O O Hf O O Hf O O Hf O Hf O O O Hf Hf O Hf O O O O O O O O Hf Hf O Ti O O O O O O O B B O O B O O B O Ti O B B", "tags": "100111011010110110000010100110101110001000001010011100100010110000110111221221111112122221112211212222122111121212221111221121111111212112222121111111111111111111111", "positions_angstrom": [[10.009, 0.313, 13.174], [8.244, 7.063, 5.256], [1.873, 1.411, 7.075], [2.0, 2.998, 11.111], [6.557, 4.328, 14.686], [2.671, 6.443, 10.193], [1.326, 9.439, 7.344], [7.915, 7.595, 13.161], [10.027, 2.796, 9.707], [7.905, 9.722, 8.551], [7.63, 1.034, 12.612], [9.821, 8.393, 6.534], [1.195, 8.763, 13.62], [1.505, 3.307, 12.605], [4.308, 3.884, 6.464], [0.624, 9.594, 11.249], [5.875, 3.631, 10.191], [9.495, 9.501, 8.881], [7.973, 9.884, 5.34], [5.726, 4.216, 5.741], [7.394, 2.097, 5.608], [3.8, 10.243, 7.569], [9.531, 2.917, 13.344], [7.485, 3.846, 7.657], [7.348, 5.905, 9.396], [7.238, 3.66, 6.044], [0.405, 1.994, 6.824], [0.921, 3.53, 10.044], [7.552, 6.176, 12.362], [1.698, 5.361, 7.811], [2.805, 8.779, 13.327], [2.68, 9.256, 8.192], [1.963, 1.409, 10.93], [2.055, 10.339, 11.081], [9.524, 1.814, 10.913], [7.784, 0.582, 7.67], [1.443, 4.853, 6.28], [3.001, 4.612, 5.77], [8.054, 6.961, 14.689], [8.394, 4.509, 5.266], [8.338, 4.94, 8.515], [3.43, 1.327, 7.465], [1.965, 6.646, 8.75], [0.536, 7.417, 8.807], [10.487, 9.324, 12.713], [4.382, 4.26, 8.068], [9.039, 4.084, 9.68], [0.031, 8.687, 7.937], [7.431, 8.528, 7.513], [2.583, 9.677, 9.732], [2.988, 10.085, 12.38], [1.022, 6.904, 15.401], [0.649, 3.451, 6.187], [0.347, 5.81, 5.477], [9.329, 8.205, 12.651], [4.195, 2.248, 6.377], [9.213, 5.822, 5.792], [9.158, 5.789, 7.419], [0.529, 3.637, 13.854], [9.852, 1.128, 5.944], [3.4, 3.67, 10.698], [9.167, 1.539, 12.507], [8.248, 0.815, 6.116], [3.086, 7.684, 8.131], [8.273, 8.459, 6.097], [10.147, 2.132, 8.22], [3.933, 7.156, 10.972], [4.421, 3.353, 9.459], [3.798, 1.894, 8.937], [6.428, 10.442, 12.837], [1.67, 1.281, 17.575], [6.914, 8.882, 13.141], [9.206, 1.03, 21.468], [5.282, 9.866, 22.169], [4.275, 8.37, 17.639], [4.009, 2.724, 23.367], [5.482, 6.187, 21.857], [0.753, 2.859, 15.303], [9.529, 7.834, 20.972], [1.709, 4.439, 19.511], [5.837, 4.627, 16.945], [4.616, 3.149, 15.592], [3.302, 7.537, 12.4], [2.902, 7.749, 23.113], [10.297, 10.018, 19.484], [1.114, 4.4, 21.674], [5.376, 2.654, 21.826], [7.836, 0.987, 23.005], [0.444, 6.396, 21.656], [7.17, 8.239, 17.883], [7.432, 0.805, 18.478], [0.326, 9.003, 17.945], [2.662, 4.403, 22.976], [3.463, 9.704, 23.562], [8.862, 3.591, 21.174], [7.293, 6.792, 20.827], [0.044, 2.598, 21.933], [2.889, 1.068, 19.252], [6.081, 8.135, 22.658], [6.93, 5.974, 23.354], [3.868, 4.307, 21.331], [6.396, 4.372, 21.45], [7.507, 4.5, 18.96], [8.796, 9.508, 22.967], [1.208, 8.344, 22.204], [4.78, 1.119, 15.684], [9.556, 2.642, 18.741], [5.764, 9.686, 18.216], [7.866, 2.535, 19.668], [8.057, 7.608, 22.528], [2.488, 9.707, 19.546], [9.205, 2.657, 23.486], [4.366, 0.762, 17.814], [1.531, 2.733, 23.539], [1.632, 6.158, 23.418], [1.186, 0.741, 21.998], [5.281, 9.402, 20.056], [2.626, 4.02, 16.35], [5.449, 0.543, 13.956], [4.929, 6.269, 19.642], [10.293, 9.837, 21.405], [3.936, 7.777, 21.455], [2.149, 6.308, 20.282], [5.316, 4.499, 18.857], [6.22, 0.044, 23.744], [8.528, 6.196, 19.374], [9.094, 9.415, 16.896], [5.706, 2.689, 19.685], [4.873, 8.335, 10.293], [3.391, 7.825, 19.477], [9.888, 3.022, 16.859], [3.373, 5.784, 16.402], [7.968, 4.3, 22.852], [3.398, 3.851, 18.366], [6.499, 0.926, 21.44], [10.253, 5.455, 19.845], [10.252, 5.204, 14.012], [6.73, 2.739, 23.335], [9.36, 6.033, 22.864], [3.886, 0.928, 21.491], [4.087, 6.015, 23.376], [2.782, 7.664, 16.286], [2.761, 1.123, 23.137], [1.015, 4.272, 17.562], [8.236, 5.163, 14.64], [1.651, 2.496, 20.099], [6.524, 0.256, 16.43], [1.862, 4.822, 14.526], [6.916, 9.57, 9.792], [9.363, 7.411, 17.963], [8.848, 4.593, 16.186], [8.448, 1.7, 16.435], [2.023, 0.48, 16.501], [8.443, 8.383, 17.471], [5.042, 5.994, 11.175], [3.573, 8.666, 14.724], [5.714, 4.085, 15.734], [2.831, 0.962, 15.518], [5.541, 10.285, 11.49], [0.894, 5.812, 14.692], [1.781, 7.581, 18.087], [6.586, 5.24, 10.886], [1.597, 9.672, 16.492], [5.745, 9.377, 10.5], [7.59, 0.891, 17.087]]}, "structure_after_r2SCAN": {"cell_angstrom": [10.5, 10.5, 29.0], "elements": "O O O Si O O O Si Si Si O O O O Si O O O O O O O O O O Si Si O O O Si Si O Si O O Si O O O Si Si Si O Si O O Si O O O O O O O O Si O Si O O Si Si O Si O Si Si O Si O O O Hf O O Hf O O Hf O O O Hf O O Hf Hf Hf O O Hf Hf O O O Hf Hf O O O O O O O Hf O Hf Hf Hf O O O O O O O Hf O O Hf O O Hf O Hf O O O Hf Hf O Hf O O O O O O O O Hf Hf O Ti O O O O O O O B B O O B O O B O Ti O B B", "tags": "100111011010110110000010100110101110001000001010011100100010110000110111221221111112122221112211212222122111121212221111221121111111212112222121111111111111111111111", "positions_angstrom": [[9.956, 0.173, 13.092], [8.244, 7.063, 5.256], [1.873, 1.411, 7.075], [1.951, 2.899, 11.078], [6.614, 4.12, 14.667], [2.683, 6.402, 10.176], [1.326, 9.439, 7.344], [7.961, 7.438, 13.156], [9.981, 2.768, 9.711], [7.905, 9.722, 8.551], [7.572, 0.867, 12.518], [9.821, 8.393, 6.534], [1.217, 8.695, 13.582], [1.461, 3.013, 12.601], [4.308, 3.884, 6.464], [0.632, 9.48, 11.203], [5.855, 3.595, 10.178], [9.495, 9.501, 8.881], [7.973, 9.884, 5.34], [5.726, 4.216, 5.741], [7.394, 2.097, 5.608], [3.8, 10.243, 7.569], [9.443, 2.754, 13.286], [7.485, 3.846, 7.657], [7.33, 5.902, 9.385], [7.238, 3.66, 6.044], [0.405, 1.994, 6.824], [0.844, 3.536, 10.106], [7.558, 6.08, 12.3], [1.698, 5.361, 7.811], [2.82, 8.81, 13.292], [2.68, 9.256, 8.192], [1.864, 1.338, 10.721], [2.025, 10.299, 11.048], [9.447, 1.732, 10.852], [7.784, 0.582, 7.67], [1.443, 4.853, 6.28], [3.001, 4.612, 5.77], [8.103, 6.763, 14.66], [8.394, 4.509, 5.266], [8.338, 4.94, 8.515], [3.43, 1.327, 7.465], [1.965, 6.646, 8.75], [0.536, 7.417, 8.807], [10.493, 9.196, 12.666], [4.382, 4.26, 8.068], [8.992, 4.057, 9.683], [0.031, 8.687, 7.937], [7.431, 8.528, 7.513], [2.649, 9.598, 9.757], [2.907, 10.175, 12.401], [1.118, 6.69, 15.22], [0.649, 3.451, 6.187], [0.347, 5.81, 5.477], [9.373, 8.038, 12.626], [4.195, 2.248, 6.377], [9.213, 5.822, 5.792], [9.158, 5.789, 7.419], [0.466, 3.373, 13.832], [9.852, 1.128, 5.944], [3.35, 3.607, 10.7], [9.1, 1.39, 12.432], [8.248, 0.815, 6.116], [3.086, 7.684, 8.131], [8.273, 8.459, 6.097], [10.147, 2.132, 8.22], [3.964, 7.126, 10.91], [4.398, 3.347, 9.463], [3.798, 1.894, 8.937], [6.424, 10.251, 12.835], [1.556, 0.965, 17.593], [6.975, 8.734, 13.184], [9.083, 0.744, 21.418], [5.159, 9.58, 22.119], [4.343, 8.066, 17.558], [3.885, 2.438, 23.316], [5.358, 5.901, 21.806], [0.608, 2.545, 15.251], [9.398, 7.547, 20.899], [1.656, 4.164, 19.465], [5.861, 4.448, 16.911], [4.704, 2.902, 15.6], [3.36, 7.643, 12.296], [2.779, 7.464, 23.063], [10.22, 9.752, 19.465], [0.991, 4.114, 21.623], [5.252, 2.368, 21.776], [7.713, 0.701, 22.954], [0.321, 6.11, 21.606], [7.334, 7.973, 18.028], [7.37, 0.548, 18.481], [0.468, 8.843, 17.937], [2.539, 4.117, 22.926], [3.34, 9.418, 23.511], [8.756, 3.314, 21.144], [7.179, 6.502, 20.788], [-0.08, 2.312, 21.883], [2.848, 0.758, 19.237], [5.958, 7.849, 22.608], [6.807, 5.688, 23.304], [3.745, 4.021, 21.28], [6.273, 4.086, 21.399], [7.478, 4.297, 18.944], [8.673, 9.222, 22.916], [1.084, 8.059, 22.153], [4.771, 0.873, 15.688], [9.552, 2.389, 18.754], [5.777, 9.368, 18.189], [7.818, 2.329, 19.608], [7.934, 7.323, 22.478], [2.347, 9.386, 19.404], [9.081, 2.371, 23.436], [4.323, 0.444, 17.792], [1.408, 2.447, 23.488], [1.509, 5.872, 23.367], [1.063, 0.455, 21.948], [5.148, 9.108, 19.989], [2.672, 3.755, 16.311], [5.461, 0.375, 13.951], [4.851, 6.004, 19.596], [10.17, 9.551, 21.355], [3.812, 7.491, 21.405], [2.049, 6.052, 20.207], [5.319, 4.255, 18.813], [6.096, -0.242, 23.694], [8.47, 6.08, 19.307], [9.168, 9.252, 16.931], [5.634, 2.433, 19.618], [4.954, 8.193, 10.128], [3.368, 7.518, 19.398], [9.865, 2.775, 16.862], [3.392, 5.531, 16.259], [7.845, 4.014, 22.801], [3.386, 3.658, 18.308], [6.376, 0.64, 21.39], [10.137, 5.2, 19.795], [10.248, 4.978, 13.964], [6.606, 2.453, 23.284], [9.237, 5.747, 22.814], [3.762, 0.642, 21.44], [3.964, 5.729, 23.325], [2.842, 7.433, 16.164], [2.638, 0.837, 23.087], [1.027, 3.981, 17.498], [8.281, 4.961, 14.668], [1.658, 2.218, 20.051], [6.5, -0.046, 16.424], [1.816, 4.488, 14.513], [6.926, 9.593, 9.8], [9.534, 7.229, 17.95], [8.879, 4.411, 16.221], [8.306, 1.557, 16.468], [1.999, 0.282, 16.467], [8.592, 8.198, 17.527], [5.019, 5.932, 11.212], [3.61, 8.631, 14.678], [5.769, 3.866, 15.714], [2.798, 0.93, 15.565], [5.484, 10.006, 11.541], [0.922, 5.553, 14.61], [1.844, 7.308, 17.929], [6.575, 5.202, 10.864], [1.67, 9.453, 16.381], [5.765, 9.246, 10.456], [7.517, 0.661, 17.099]]}, "run_times": ["melt and quench of 2 cells with the learned potential PET-MAD, 64 runs (165 atoms): 2,406 to 5,073 s each on 4 vCPUs (AMD EPYC, Intel Xeon).", "r²SCAN relaxation, 128 runs (165 atoms): 118 to 1,093 s each on 16 vCPUs (AMD EPYC, Intel Xeon).", "HSE06 single point, 4 runs (165 atoms): 463 to 652 s each on 16 vCPUs (AMD EPYC, Intel Xeon)."]}